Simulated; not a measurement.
{"formula": "LaFeSn", "space_group": "P4/nmm", "property": "magnetic moments under pressure", "method": {"name": "r²SCAN, from cells of slightly less and more volume with the shape and atoms relaxed, at 0 K", "program": "dft", "known_error": "In our tests of r²SCAN on three strongly magnetic metals, the net moment's fall with pressure was within 12% of the measured one in two of them, but three times too small in YFe₂, and in 29 crystals whose d ln m/d ln V was 1 or more, another meta-GGA found no magnetic order in half, and typically differed by a factor of two in the rest."}, "notes": ["The values leave out spin–orbit coupling.", "The remaining notes are on the crystal's structure and ground state.", "r²SCAN puts the magnetic metals Cr, Fe and Co too low in energy beside many of their compounds, so one that has been made can seem unstable, most of all where that element is among its competing phases.", "r²SCAN can give a metal moments that are too large, or that the real one lacks, and can choose the wrong order."], "caution": "The crystal's structure or ground state is in some doubt; see the notes after the results.", "values": {"log_moment_slope_with_log_volume": 0.4, "hydrostatic_bulk_modulus_GPa": 60.9}, "structure": {"origin_choice": 2, "cell": {"a": 4.638, "c": 7.113}, "sites": [["La", "2c", 0.25, 0.25, 0.3025], ["Fe", "2a", 0.75, 0.25, 0], ["Sn", "2c", 0.25, 0.25, 0.7928]], "relaxed_in": "r²SCAN", "starting_structure": "a guess, made by putting other elements into a known structure and scaling its cell"}, "ground_state": {"method": "r²SCAN", "program": "dft", "energy_above_hull_meV_per_atom": 232, "magnetic_order": "antiferromagnetic"}, "notes_on_the_results": {"notes": ["With 2% less and more volume (steps of 0.02 in ln V), and the shape and atoms relaxed, in the same magnetic order, the pressure changes by +1.28 and −1.16 GPa, which is a bulk modulus of 60.9 GPa. Each 1% of volume changes a by 0.32% and c by 0.36%.", "The integral of the spin density's size, which is 1.10 μB per atom, changes by −0.83% when squeezed and by +0.77% when stretched, so d ln m/d ln V is 0.40.", "The remaining notes are on the crystal's structure and ground state.", "In its magnetic order, a distortion strains the crystal by up to 1.6% and shifts atoms by up to 0.06 Å, which is averaged out in the structure that is given."]}, "run_times": {"this_property": ["r²SCAN relaxation in a fixed cell, 9 runs (12 atoms, 294 k-points, spin-polarised): from 63 s (4 steps) to 2.2 min (5 steps) on 16 vCPUs, summing to 15 min."]}}